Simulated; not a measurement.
{"series": "Mo(C6H6)2* + O* → Mo(cyclo[CCHCHCHCHCH])(C6H6)* + OH* (C6H6 is benzene, C6H6) on Mo(321)", "what_changes": "the layer that covers the face", "about": "These values are gathered from the members' own records, and the series may have further members that aren't given here. A pair of members is compared in the methods that have both. The methods disagree on it if two put it in opposite orders, each by more than any stated margin, and it's otherwise too close to tell if one is within that margin. Signs are counted likewise. A percentage is null where the mean size is within the margin. Agreement between methods doesn't show that they're right.", "quantities": [{"quantity": "the top above the reactants, in eV", "methods_and_checks": ["Plane-wave PAW DFT. rev-vdW-DF2 made the structures and vibrations, from starts that learned potentials proposed, and r²SCAN+rVV10, optB88-vdW and RPBE are single points on those structures. optB88-vdW is close kin to rev-vdW-DF2, so their agreement shows little. RPBE has no dispersion, so it binds large fragments too weakly, to the slab and to each other. A star marks what is adsorbed. Energies are electronic, with no zero-point energy unless they say so. PET-MAD ran with D3 dispersion. A covered cell keeps its whole layer, and no barrier to getting through that is counted. Against 15 barriers of small molecules on Ru, Rh, Ir and NiAl, derived from measurements (three are those of functionals that match molecular beams, one of them RPBE), the mean absolute error was 0.41 eV (46% of the mean size) in rev-vdW-DF2, 0.50 (55%) in r²SCAN+rVV10, 0.35 (39%) in optB88-vdW and 0.16 (18%) in RPBE. On average rev-vdW-DF2 put the 7 from the gas 0.56 eV (77%) too low, the 5 splittings on the surface 0.29 eV (31%) too low and the 3 recombinations 0.28 eV (22%) too high. In rev-vdW-DF2, 29 differences between them of over 0.2 eV (0.87 on average) were 58% off, and 86% had the right sign. So rev-vdW-DF2 missed our pass mark (0.2 eV and 25%, with differences under 50% off and 85% right in sign). RPBE met it. Trends between faces are barely tested. No measured case had a halogen, a precursor or a large ligand, or was on Mo or a silicide. That check is of clean faces. Among spectators only two values were checked, water's binding among O on Ru and CO's barrier to burning among O on Rh (with 0.44 of a layer, against the measured 0.5), and the mean absolute error was 0.18 eV (20% of the mean size) in rev-vdW-DF2, 0.33 (37%) in r²SCAN+rVV10, 0.18 (21%) in optB88-vdW and 0.27 (30%) in RPBE. These are too few for a pass."], "members": [{"member": "none", "rev-vdW-DF2": 1.48, "r²SCAN+rVV10": 1.55, "optB88-vdW": 1.69, "RPBE": 1.99}, {"member": "O*, 18 in the cell, or 10.8 a nm²", "note": "Its own record lists doubts.", "rev-vdW-DF2": 2.38, "r²SCAN+rVV10": 2.3, "optB88-vdW": 2.6, "RPBE": 3.79}], "agreement": {"margin": 0.05, "all methods but RPBE": {"on_each_member's_sign": {"agree": 2, "disagree": 0}, "on_each_pair's_order": {"agree": 1, "disagree": 0}}, "all methods": {"on_each_member's_sign": {"agree": 2, "disagree": 0}, "on_each_pair's_order": {"agree": 1, "disagree": 0}}, "r²SCAN+rVV10 against rev-vdW-DF2": {"on_each_member's_sign": {"agree": 2, "disagree": 0}, "on_each_pair's_order": {"agree": 1, "disagree": 0}, "mean_difference": -0.005, "mean_absolute_difference_as_percent_of_the_mean_size": 3.9, "mean_absolute_difference_in_changes_between_members_as_percent_of_their_mean_size": 16.7}, "optB88-vdW against rev-vdW-DF2": {"on_each_member's_sign": {"agree": 2, "disagree": 0}, "on_each_pair's_order": {"agree": 1, "disagree": 0}, "mean_difference": 0.215, "mean_absolute_difference_as_percent_of_the_mean_size": 11.1, "mean_absolute_difference_in_changes_between_members_as_percent_of_their_mean_size": 1.1}, "RPBE against rev-vdW-DF2": {"on_each_member's_sign": {"agree": 2, "disagree": 0}, "on_each_pair's_order": {"agree": 1, "disagree": 0}, "mean_difference": 0.96, "mean_absolute_difference_as_percent_of_the_mean_size": 49.7, "mean_absolute_difference_in_changes_between_members_as_percent_of_their_mean_size": 100.0}}}]}